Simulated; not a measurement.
{"material": "amorphous B₇₇C₁₂Si₆N₅ at 1.938 g/cm³", "nominal_atomic_percent": {"B": 77.0, "C": 12.0, "N": 5.0, "Si": 6.0}, "how_its_cells_were_made": "Learned potentials (NEPs) cooled 6 melts of about 100 atoms (starting temperature 2600 to 2900 K) at 5.8 to 6.4 K/ps, at the stated density. Of several coolings of each, the amorphous one of lowest energy was annealed by the learned potential PET-MAD. The amorphous ones were 6 from NEP89. VASP, in r²SCAN+rVV10 without spin, then relaxed each glass's atoms at 0 K. Springs hindered gas molecules from forming while it was hot. The density is an input. So fast a quench leaves far more dangling bonds than a real film has, and the composition may really crystallise or unmix.", "cell": "Number 3 of 6. One cell's values scatter about the glass's.", "atoms_in_the_cell": {"B": 77, "C": 12, "N": 5, "Si": 6}, "structure": {"method": "A learned potential's quench, last relaxed in r²SCAN+rVV10 by our DFT code.", "cubic_cell_side_angstrom": 10.135, "positions_angstrom": {"B": [[7.66, 3.57, 9.98], [3.26, 6.05, 2.1], [5.99, 4.86, 5.45], [7.78, 9.07, 8.18], [9.23, 1.67, 8.65], [2.46, 2.05, 3.79], [2.5, 3.25, 0.59], [5.58, 5.81, 6.94], [2.68, 4.36, 8.06], [5.54, 5.86, 3.97], [0.63, 1.96, 6.47], [3.34, 8.62, 0.07], [0.95, 4.65, 7.35], [4.16, 0.86, 1.63], [4.26, 1.83, 3.14], [5.81, 9.83, 6.51], [6.87, 4.28, 8.47], [9.23, 3.67, 9.02], [2.09, 4.77, 1.83], [5.97, 9.23, 8.23], [7.51, 1.5, 7.93], [7.21, 5.8, 4.37], [1.71, 3.24, 6.75], [3.98, 2.66, 1.47], [5.93, 8.36, 5.45], [6.39, 7.44, 3.76], [5.26, 4.14, 1.24], [7.24, 7.26, 5.25], [4.73, 7.25, 6.3], [4.76, 7.37, 4.53], [7.92, 1.43, 9.73], [6.51, 7.28, 6.78], [8.2, 9.79, 0.25], [3.1, 3.35, 5.5], [1.32, 9.09, 6.34], [0.33, 9.29, 8.46], [7.17, 0.7, 0.93], [3.29, 9.44, 1.83], [1.44, 0.61, 7.24], [4.3, 9.33, 7.42], [8.17, 4.82, 7.26], [6.27, 6.86, 9.29], [4.97, 8.49, 0.8], [4.64, 1.01, 10.06], [2.68, 3.25, 2.55], [6.92, 3.87, 1.32], [7.45, 2.83, 2.68], [2.23, 9.37, 3.21], [7.85, 2.35, 1.14], [9.29, 2.5, 0.08], [4.09, 2.02, 7.75], [6.41, 2.63, 8.72], [4.21, 3.36, 10.0], [3.11, 0.54, 7.58], [3.18, 4.75, 3.31], [4.75, 5.24, 2.64], [4.45, 3.6, 2.78], [4.59, 2.66, 6.16], [4.33, 0.87, 6.39], [6.56, 7.87, 2.0], [7.13, 9.34, 1.49], [0.98, 0.45, 5.62], [1.79, 0.58, 4.13], [1.61, 9.19, 4.75], [3.18, 6.0, 0.22], [5.62, 10.12, 0.96], [2.59, 0.18, 0.55], [4.64, 5.03, 9.76], [9.09, 9.15, 9.27], [4.94, 9.5, 9.53], [4.78, 5.96, 1.09], [3.71, 1.71, 4.91], [6.97, 3.1, 7.05], [7.3, 5.8, 6.19], [3.39, 10.11, 9.15], [4.47, 5.77, 5.37], [2.07, 5.04, 6.0]], "C": [[3.11, 4.94, 4.92], [9.6, 4.52, 7.82], [7.08, 0.09, 7.42], [5.81, 7.13, 0.79], [0.61, 4.99, 2.03], [5.99, 3.26, 5.75], [6.82, 7.84, 8.23], [3.05, 4.47, 9.6], [0.48, 0.88, 8.45], [3.35, 3.28, 7.15], [5.7, 5.47, 8.63], [4.9, 2.25, 9.13]], "N": [[1.13, 8.4, 7.61], [9.63, 5.05, 2.37], [2.77, 7.28, 9.7], [3.77, 7.99, 7.13], [2.13, 5.68, 7.36]], "Si": [[3.29, 7.72, 3.21], [2.44, 7.34, 7.99], [1.21, 1.65, 0.02], [5.99, 2.59, 4.0], [9.0, 2.8, 6.9], [8.02, 4.67, 2.96]]}}, "density": {"method": "It's an input.", "g_per_cm3": 1.94}, "pressure": {"method": "The static pressure at that density, in r²SCAN+rVV10 by our DFT code.", "known_error": "It was within 1.5 GPa of VASP's in 19 films. It depends on the quench, and isn't a prediction of a deposited film's stress.", "gpa": -4.7}, "thermal_conductivity": {"method": "Calculated by the harmonic theory of Allen and Feldman, in r²SCAN+rVV10 without spin, by our plane-wave PAW DFT code. That relaxed the cell's atoms again at its volume, to 0.003 eV/Å, and found its force constants by perturbation theory, at 500 eV and the k-point (¼, ¼, ¼). They were interpolated to 4×4×4 wavevectors. The long-ranged forces of the Born charges are left out in this cell, where the filled and empty levels at that k-point, which may be a defect's, lie within 0.5 eV, and the levels there are smeared by 0.05 eV. A mode's diffusivity sums its couplings to the others by the heat flux, and we gave that sum's delta function a Gaussian's standard deviation of 2 meV, which is four spacings of the lower half of the modes. The modes have Bose–Einstein statistics, and the structure is frozen at every temperature. Anharmonicity, the long free paths of sound waves, any electrons' heat and a film's interfaces are left out.", "known_error": "It failed its check, and can read far too low. For 17 films of silicon nitride, silicon and carbon at room temperature, it gave a median 0.7 of the measured value, and 0.4 to 1.0 for eight in ten. It told them apart no better than one constant does. Hydrogenated silicon came out at a third of the measured value, and a bulk diamond-like carbon at under a tenth. Three carbon films read 0.8 to 1.5 at room temperature, and 0.4 to 0.9 at 100 K.", "cautions": ["Some of these results are doubtful; see the notes after them."], "at_300_k_w_per_m_k": 1.08, "along_x_y_and_z_at_300_k_w_per_m_k": [0.891, 1.16, 1.18], "by_temperature_w_per_m_k": {"100 K": 0.368, "150 K": 0.603, "200 K": 0.802, "250 K": 0.959, "300 K": 1.08, "400 K": 1.24, "500 K": 1.33, "600 K": 1.39}, "notes_on_the_results": {"cautions": ["In this cell, halving or doubling the Gaussian changes the value at 100 K by 24%."]}}, "notes_on_the_results": {"remarks": ["The cells that count have small voids, as 3% of their volume lies over 2.5 Å from any atom."]}, "run_times": ["r²SCAN+rVV10 relaxation, perturbation theory and Allen–Feldman sums in our DFT code (100 atoms): 371 s on 16 vCPUs (AMD EPYC)."]}